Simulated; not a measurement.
{"formula": "NbRh", "space_group": "P4/mmm", "property": "electric field gradients and quadrupole couplings", "method": {"name": "r²SCAN", "program": "dft", "known_error": "In our tests on 74 crystals, 83 quadrupole couplings of various elements lay typically 10% from the measured ones, and within 25% four times in five, though small ones can be far off."}, "notes": ["The gradients are for atoms at rest. Vzz is the tensor's principal value of largest size. A coupling is the size of eQVzz/h, for the isotope's tabulated quadrupole moment Q (Stone, IAEA, INDC(NDS)-0833, 2021)."], "caution": "Some of these results are doubtful; see the notes after them.", "structure": {"cell": {"a": 2.849, "c": 3.851}, "sites": [["Nb", "1a", 0, 0, 0], ["Rh", "1d", 0.5, 0.5, 0.5]], "relaxed_in": "r²SCAN", "starting_structure": "a measured one from the Crystallography Open Database"}, "values": {"sites": {"Nb": {"Vzz_1e21_V_per_m2": -1.43, "asymmetry": 0.0, "Vzz_axis": "along c", "isotope": "93Nb", "quadrupole_coupling_size_MHz": 11.0, "highest_NQR_line_MHz": 1.84}, "Rh": {"Vzz_1e21_V_per_m2": 3.7, "asymmetry": 0.0}}}, "ground_state": {"method": "r²SCAN", "program": "dft", "energy_above_hull_meV_per_atom": 0, "magnetic_order": "none"}, "notes_on_the_results": {"notes": ["By Löwdin's projections, Nb's d orbitals hold 4.23 electrons, and dxy + dx²−y² − (dxz + dyz)/2 − dz² is +0.17, with z along the axis of Vzz. These counts move charge from anions to cations, so they compare only between sites with like neighbours, and to about 0.03 electron. A positive imbalance makes Vzz more positive, but uneven p orbitals, which aren't counted, often outweigh it.", "At Rh, a coarser mesh of k-points may change the gradient by up to a quarter, or by 0.04 × 10²¹ V/m² where it is small."]}, "run_times": {"this_property": ["r²SCAN single point with electric field gradients, 2 runs (2 atoms): 14 s (12,000 k-points) and 34 s (31,360 k-points) on 4 vCPUs (Intel Xeon).", "r²SCAN single point (2 atoms, 6,760 k-points): 12 s on 4 vCPUs (Intel Xeon).", "Together these used 4.0 vCPU-minutes."]}}